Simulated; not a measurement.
{"formula": "InGa3As4", "space_group": "P-43m", "property": "lattice thermal conductivity", "of": {"temperature_K": 300}, "method": {"name": "the phonons' Boltzmann equation with three-phonon, four-phonon and isotope scattering, and wave-like tunnelling between branches, on forces from r²SCAN+rVV10", "program": "The DFT code, phono3py 4.13 and FourPhonon 1.3, with our own scripts for the force constants", "known_error": "In our test of r²SCAN near 300 K on 44 crystals that are bonded in three dimensions, it lay typically 13% above single crystals' measured values and 50% above polycrystals', and one in ten was off by a factor of 2."}, "notes": ["The conductivity is the ordered model's. Scattering by disorder is left out, so the disordered alloy's may be several times lower, above all where it mixes unlike masses.", "The conductivity is a mean over directions, for the perfect lattice as it is at 0 K, whether or not that survives to this temperature.", "The force constants were fitted to the forces in 78 randomly displaced supercells, with Born charges found by perturbation theory with r²SCAN.", "The strongest bonds set the cubic forces' share, which says little of a loosely held atom.", "The carriers' medians are weighted by the heat that each mode carries, and that of the free path needn't be the product of the other two. These medians follow whichever modes still carry the heat, so more scattering can raise them.", "Branches are counted from the lowest at each wavevector.", "The phonons' mesh has 1,331 wavevectors, and a listed mode's share of the heat is that of all its equivalent wavevectors together. The modes nearest Γ also stand for the longer waves that the mesh misses, so their shares, and those of the lowest frequencies, depend on the mesh.", "Tunnelling between branches is in the conductivity, and is left out of the shares of the heat and of the medians. Tunnelling isn't calculated again for any figure in grains, with one isotope or without four-phonon scattering.", "The grains' walls are taken to scatter every phonon.", "Wavevectors q are in the reciprocal axes of the conventional cell."], "caution": "The crystal's structure or ground state is in some doubt; see the notes after the results.", "structure": {"cell": {"a": 5.757}, "sites": [["In", "1a", 0, 0, 0], ["Ga", "3c", 0, 0.5, 0.5], ["As", "4e", 0.2596, 0.2596, 0.2596]], "relaxed_in": "r²SCAN+rVV10", "starting_structure": "an ordered model of a disordered alloy, made by putting other elements into a structure from the Materials Project or the Crystallography Open Database and relaxing it with the learned potential PET-OMat"}, "values": {"conductivity_W_per_m_K": 24, "isotopically_pure_conductivity_W_per_m_K": 25, "conductivity_in_100_nm_grains_W_per_m_K": 9.4, "lattice_thermal_diffusivity_mm2_per_s": 15, "isochoric_heat_capacity_MJ_per_m3_K": 1.63, "heat_carriers": {"median_free_path_nm": 250, "median_speed_km_per_s": 2.5, "median_lifetime_ps": 95, "percent_of_heat_capacity_that_carries_half_the_heat": 1.4}, "frequency_below_which_heat_is_carried_cm-1": {"50%": 47, "90%": 118}, "percent_of_heat_by_frequency_cm-1": {"0 to 20": 7, "20 to 40": 30, "40 to 60": 29, "60 to 80": 11, "80 to 100": 8, "100 to 120": 5, "120 to 140": 3, "140 to 160": 1, "over 160": 5}, "percent_of_heat_by_branch": {"1": 26, "2": 21, "3": 23, "4": 2, "5": 2, "6": 3, "7 to 24": 22}, "modes_that_carry_the_most_heat": [{"branch": 3, "at": "q = (1/11, 0, 0)", "equivalent_wavevectors": 6, "frequency_cm-1": 23, "speed_km_per_s": 4.4, "lifetime_ps": 440, "percent_of_heat": 6.5}, {"branch": 3, "at": "q = (1/11, 1/11, 0)", "equivalent_wavevectors": 12, "frequency_cm-1": 36, "speed_km_per_s": 4.7, "lifetime_ps": 220, "percent_of_heat": 6.0}, {"branch": 3, "at": "q = (2/11, 1/11, 0)", "equivalent_wavevectors": 24, "frequency_cm-1": 54, "speed_km_per_s": 4.2, "lifetime_ps": 95, "percent_of_heat": 3.4}, {"branch": 1, "at": "q = (2/11, 1/11, 0)", "equivalent_wavevectors": 24, "frequency_cm-1": 28, "speed_km_per_s": 2.7, "lifetime_ps": 220, "percent_of_heat": 3.2}, {"branch": 1, "at": "q = (1/11, 1/11, 0)", "equivalent_wavevectors": 12, "frequency_cm-1": 16, "speed_km_per_s": 2.2, "lifetime_ps": 530, "percent_of_heat": 3.1}, {"branch": 3, "at": "q = (2/11, 0, 0)", "equivalent_wavevectors": 6, "frequency_cm-1": 47, "speed_km_per_s": 4.3, "lifetime_ps": 260, "percent_of_heat": 2.6}, {"branch": 1, "at": "q = (2/11, 1/11, 1/11)", "equivalent_wavevectors": 24, "frequency_cm-1": 31, "speed_km_per_s": 2.5, "lifetime_ps": 190, "percent_of_heat": 2.4}, {"branch": 3, "at": "q = (1/11, 1/11, 1/11)", "equivalent_wavevectors": 8, "frequency_cm-1": 46, "speed_km_per_s": 4.9, "lifetime_ps": 110, "percent_of_heat": 1.9}], "heat_capacity_weighted_anharmonic_linewidth_percent_of_frequency": 0.66, "cubic_forces_at_classical_thermal_displacements_percent_of_harmonic": 17, "four_phonon_percent_of_heat_carrying_phonons_scattering": 11, "tunnelling_percent_of_conductivity": 1}, "ground_state": {"method": "r²SCAN+rVV10", "program": "dft", "energy_above_hull_meV_per_atom": 20, "magnetic_order": "none"}, "notes_on_the_results": {"notes": ["The conductivity would be 14% higher without four-phonon scattering, and 2% lower in the relaxation-time approximation.", "Our own correction for the longest sound waves, which phono3py's mesh samples poorly, gives 10% of the conductivity.", "A separate calculation of its harmonic spectrum, by frozen waves, found no imaginary mode at its own wavevectors.", "The remaining notes are on the crystal's structure and ground state.", "At its size, the gap in r²SCAN+rVV10 is typically 20 to 40% too narrow, by our tests, and can be under half the real one."]}, "run_times": {"this_property": ["Drawing of randomly displaced supercells: 1 s on 4 vCPUs (AMD EPYC).", "r²SCAN+rVV10 single point, 58 runs: from 7 s (32 atoms, 9 k-points) to 21 s (40 atoms, 16 k-points) on 16 vCPUs, summing to 12 min.", "r²SCAN+rVV10 single point, 24 runs: from 13 s (24 atoms, 2×2×2 k-mesh) to 28 s (24 atoms, 12 k-points) on 4 vCPUs (AMD EPYC), summing to 8.6 min.", "r²SCAN DFPT permittivity and Born charges with their ground state (8 atoms, 256 k-points, 256-point k-mesh for the density and further k-points of its own for the field's response): 20 s on 16 vCPUs (AMD EPYC).", "phono3py and FourPhonon, phonon Boltzmann transport with three-phonon scattering and randomly sampled four-phonon processes, after a fit of force constants to given forces (8 atoms, 1,331 three-phonon q-points): 53 s on 16 vCPUs (Intel Xeon).", "Together these used 4.1 vCPU-hours."]}}